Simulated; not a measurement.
{"material": "Ir(111) on HfO₂(101) (tetragonal zirconia structure)", "family": "metal films on oxides and halides", "design": {"metal": "Ir(111)", "substrate": "t-HfO2(101)"}, "interface": "Ir(111) on HfO₂(101) (tetragonal zirconia structure)", "metal_structure": "fcc", "model": "A clean film on a clean face, at 0 K. It is strained to a common cell with at least six of its atoms to a layer, and never to a smaller one or a multiple of that, even where the two lattices match, so it usually meets the face at many different sites. The work of adhesion is the work to part them, or twice the metal's surface energy if that is less. The contact angle follows from it by the Young–Dupré equation.", "method": "r²SCAN+rVV10 with PAW at 450 eV, in the DFT code. The learned potential PET-MAD searched for the face's reconstruction and the film's placing, and DFT relaxed the lowest that it found, with the ceramic's lower half held and the film's outer layers rigid. There is no dipole correction. Each material's crystal and surface energy, and an insulator's band edges, were calculated once beforehand, and aren't among this design's timed runs.", "check_against_measurements": {"summary": "The work of adhesion was compared with published wetting, mostly read at second hand (Harding 1970, Ogino 1973, Li 1992, Gladkikh 2015, and others). Nearly all is of liquid drops, whose works were divided by 0.78, the median ratio of the liquids' measured tensions to the calculated surface energies. On 46 pairs, changes were 0.73 J/m² off, against 0.84 for predicting none, but changes of substrate alone were no better than predicting none, and Fe, Co and Ni on silica came out about 1 J/m² too low. So the least change is supported only for a change of metal. A single contact angle, fitted to all pairs, does better, at 0.60. Pairs that reacted in the laboratory were left out, though some are allowed here, such as Ti on MgO. The angle was not scored, and the height and the barrier are unchecked. Three pairs that were found later, on Y₂O₃ and BaTiO₃, were missed by 0.4 to 0.6 J/m², and leave those figures nearly as they are. Only 16 of the listed crystals were compared, so the rest are unchecked, as are films of Sb, Bi and compounds.", "properties": {"work of adhesion": {"bar": "missed, with an error in a change of 0.73 J/m² where at most 0.45 was allowed, and 73% of signs right where 80% were needed", "least_change_taken_as_resolved": "0.8 J/m²"}}, "failed": {"a work of adhesion's change between two substrates": "an error in a change of 0.68 J/m², against a bar of 0.45 and 0.60 for predicting no change"}}, "work_of_adhesion_J_per_m2": 1.45, "work_to_part_J_per_m2": 1.45, "work_to_part_before_sides_relax_J_per_m2": 1.94, "work_to_part_by_PET_MAD_J_per_m2": 0.92, "contact_angle_degrees": 120, "metal_surface_energy_J_per_m2": 2.91, "ceramic_surface_energy_mean_of_both_faces_J_per_m2": 1.57, "first_layer_above_highest_ceramic_atom_angstrom": 2.06, "first_layer_to_nearest_ceramic_atom": {"Ir–O": {"least_angstrom": 2.08, "mean_angstrom": 2.69}, "Ir–Hf": {"least_angstrom": 2.72, "mean_angstrom": 3.22}}, "area_angstrom2": 44.9, "film_principal_strains": [0.0117, -0.005], "angle_as_laid_between_film_shortest_in_plane_bond_and_face_shortest_repeat_degrees": 19.4, "k_mesh": [4, 4, 1], "electron_barrier_with_HSE06_edges_eV": 3.11, "ceramic_HSE06_gap_on_its_mesh_eV": 6.36, "barrier_range_over_the_middle_atoms_eV": 0.89, "barrier_definition": "The bulk's HSE06 conduction edge, lined up on the electrostatic potential at the slab's middle atoms, less the slab's r²SCAN+rVV10 Fermi level. The range is the span of those atoms' line-ups. That span is between single sites of a thin, relaxed slab, and isn't the mean's error. In 101 test designs the innermost atoms alone moved the mean by at most about 0.25 eV.", "bulk_HSE06_and_r2SCAN_edges_seconds_on_16_CPUs": 11, "structure_relaxed_by_PET_MAD": {"cell_angstrom": [[0.0, -7.137, 0.0], [6.285, -3.569, 0.0], [0.0, 0.0, 27.386]], "elements": ["O", "O", "O", "O", "Hf", "Hf", "Hf", "Hf", "O", "O", "O", "O", "O", "O", "O", "O", "Hf", "Hf", "Hf", "Hf", "O", "O", "O", "O", "O", "O", "O", "O", "Hf", "Hf", "Hf", "Hf", "O", "O", "O", "O", "Ir", "Ir", "Ir", "Ir", "Ir", "Ir", "Ir", "Ir", "Ir", "Ir", "Ir", "Ir", "Ir", "Ir", "Ir", "Ir", "Ir", "Ir", "Ir", "Ir", "Ir", "Ir", "Ir", "Ir", "Ir", "Ir", "Ir", "Ir"], "positions_angstrom": [[5.249, -5.54, 5.5], [5.249, -9.108, 5.5], [1.784, -7.182, 5.749], [1.784, -3.613, 5.749], [4.037, -7.074, 6.448], [4.037, -3.506, 6.448], [0.816, -5.418, 6.359], [0.816, -1.849, 6.359], [3.204, -5.347, 7.045], [3.204, -8.916, 7.045], [5.906, -7.262, 7.266], [5.906, -3.693, 7.266], [1.049, -5.47, 8.417], [1.049, -1.901, 8.417], [3.782, -7.137, 8.719], [3.782, -3.569, 8.719], [6.078, -7.137, 9.303], [6.078, -3.569, 9.303], [2.936, -5.353, 9.303], [2.936, -1.784, 9.303], [5.25, -5.379, 10.046], [5.187, -8.936, 9.736], [1.651, -7.272, 10.208], [1.673, -3.573, 10.205], [3.039, -5.404, 11.328], [3.179, -1.772, 11.493], [5.826, -7.314, 11.72], [5.78, -3.48, 11.715], [1.862, -7.197, 12.234], [1.786, -3.64, 12.235], [4.985, -5.398, 12.218], [4.942, -8.974, 12.532], [1.064, -5.45, 13.061], [0.871, -1.829, 12.65], [3.754, -6.899, 13.184], [3.622, -3.776, 13.185], [3.119, -10.958, 15.234], [2.188, -8.443, 15.367], [1.261, -13.033, 15.204], [0.402, -10.474, 15.359], [5.789, -11.504, 15.348], [4.905, -16.09, 15.305], [4.005, -13.575, 15.225], [2.788, -12.517, 17.414], [1.903, -9.989, 17.503], [0.997, -7.393, 17.496], [0.096, -12.004, 17.516], [5.451, -13.03, 17.497], [4.581, -10.481, 17.517], [3.68, -15.066, 17.51], [2.481, -14.053, 19.673], [1.583, -11.504, 19.673], [0.685, -8.955, 19.673], [-0.213, -6.406, 19.673], [5.175, -14.563, 19.673], [4.277, -12.014, 19.673], [3.379, -9.465, 19.673], [3.079, -10.994, 21.886], [2.182, -8.445, 21.886], [1.284, -13.034, 21.886], [0.386, -10.485, 21.886], [5.773, -11.504, 21.886], [4.875, -16.092, 21.886], [3.977, -13.543, 21.886]]}, "structure_relaxed_by_DFT": {"cell_angstrom": [[0.0, -7.137, 0.0], [6.285, -3.569, 0.0], [0.0, 0.0, 27.386]], "elements": ["O", "O", "O", "O", "Hf", "Hf", "Hf", "Hf", "O", "O", "O", "O", "O", "O", "O", "O", "Hf", "Hf", "Hf", "Hf", "O", "O", "O", "O", "O", "O", "O", "O", "Hf", "Hf", "Hf", "Hf", "O", "O", "O", "O", "Ir", "Ir", "Ir", "Ir", "Ir", "Ir", "Ir", "Ir", "Ir", "Ir", "Ir", "Ir", "Ir", "Ir", "Ir", "Ir", "Ir", "Ir", "Ir", "Ir", "Ir", "Ir", "Ir", "Ir", "Ir", "Ir", "Ir", "Ir"], "positions_angstrom": [[5.249, -5.54, 5.5], [5.249, -9.108, 5.5], [1.784, -7.182, 5.749], [1.784, -3.613, 5.749], [4.037, -7.074, 6.448], [4.037, -3.506, 6.448], [0.816, -5.418, 6.359], [0.816, -1.849, 6.359], [3.204, -5.347, 7.045], [3.204, -8.916, 7.045], [5.906, -7.262, 7.266], [5.906, -3.693, 7.266], [1.049, -5.47, 8.417], [1.049, -1.901, 8.417], [3.782, -7.137, 8.719], [3.782, -3.569, 8.719], [6.078, -7.137, 9.303], [6.078, -3.569, 9.303], [2.936, -5.353, 9.303], [2.936, -1.784, 9.303], [5.239, -5.381, 10.006], [5.18, -8.933, 9.694], [1.655, -7.26, 10.192], [1.68, -3.581, 10.19], [3.044, -5.414, 11.315], [3.195, -1.756, 11.473], [5.821, -7.322, 11.678], [5.743, -3.476, 11.651], [1.897, -7.209, 12.214], [1.771, -3.647, 12.217], [4.997, -5.387, 12.192], [4.957, -8.978, 12.527], [1.042, -5.476, 13.006], [0.87, -1.824, 12.546], [3.778, -6.876, 13.154], [3.606, -3.779, 13.139], [3.127, -10.955, 15.172], [2.18, -8.448, 15.26], [1.256, -13.027, 15.145], [0.401, -10.469, 15.253], [5.796, -11.511, 15.245], [4.904, -16.093, 15.249], [4.009, -13.586, 15.175], [2.789, -12.524, 17.338], [1.903, -9.994, 17.402], [1.006, -7.408, 17.397], [0.106, -12.013, 17.422], [5.457, -13.033, 17.394], [4.583, -10.491, 17.422], [3.68, -15.07, 17.417], [2.489, -14.06, 19.583], [1.591, -11.511, 19.583], [0.693, -8.962, 19.583], [-0.205, -6.413, 19.583], [5.183, -14.57, 19.583], [4.285, -12.021, 19.583], [3.387, -9.472, 19.583], [3.087, -11.001, 21.797], [2.19, -8.452, 21.797], [1.292, -13.04, 21.797], [0.394, -10.492, 21.797], [5.781, -11.511, 21.797], [4.883, -16.099, 21.797], [3.985, -13.55, 21.797]]}, "run_times": ["search of a film's placings with PET-MAD (64 atoms): 67 s on 16 vCPUs (AMD EPYC).", "r²SCAN+rVV10 relaxation of a slab, 5 runs (28 to 64 atoms): 29 to 204 s each on 16 vCPUs (AMD EPYC, Intel Xeon).", "r²SCAN+rVV10 levels of a slab (64 atoms): 42 s on 16 vCPUs (AMD EPYC)."]}